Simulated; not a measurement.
{"formula": "ZnInGaTeSe3", "space_group": "P1", "property": "surface energy and band edges", "of": {"face": "(0 0 1)", "terminations": ["Ga, with 2 Se at 1.22 Å beneath it as cut", "Te, with Se at 0.10 Å beneath it as cut"]}, "method": {"name": "r²SCAN+rVV10 on a slab", "program": "dft"}, "notes": ["The cut breaks 3.0 Ga–Se (2.42 Å) and 3.0 Ga–Te (2.61 Å) bonds per nm², for the two new faces together.", "The slab's two sides differ, so its energy and stress are their means, and any pair of numbers is in the order of the terminations.", "The slab is bare and stoichiometric. A learned potential (PET-OMat) chose its cut.", "The values leave out spin–orbit coupling.", "The remaining notes are on the crystal's structure and ground state.", "The gap in r²SCAN+rVV10 is typically 20 to 30% too narrow, by our tests.", "With spin–orbit coupling a gap in r²SCAN+rVV10 is usually too narrow, so it needn't be nearer the real one than the gap without."], "caution": "Some of these results are doubtful; see the notes after them.", "values": {"mean_surface_energy_J_per_m2": null, "ionisation_energy_eV": null, "electron_affinity_eV": null}, "structure": {"cell": {"a": 5.819, "b": 5.825, "c": 6.868, "alpha": 113.88, "beta": 113.79, "gamma": 91.3}, "sites": [["Zn", "1a", 0, 0, 0], ["In", "1a", 0.4861, 0.5177, 0.003], ["Ga", "1a", 0.2584, 0.7762, 0.5141], ["Te", "1a", 0.881, 0.3746, 0.2923], ["Se", "1a", 0.0983, 0.119, 0.7326], ["Se", "1a", 0.3785, 0.9175, 0.2747], ["Se", "1a", 0.6224, 0.6359, 0.7317]], "relaxed_in": "r²SCAN+rVV10", "starting_structure": "a calculated one from the Open Quantum Materials Database", "slab": {"atoms": 56, "thickness_A": 22.4, "surface_cell": {"a": 8.14, "b": 8.33, "gamma": 89.9}}}, "ground_state": {"method": "r²SCAN+rVV10", "program": "dft", "energy_above_hull_meV_per_atom": 19, "magnetic_order": "none"}, "notes_on_the_results": {"notes": ["As cut, the slab has an electric field inside, from a polar cut or from charge that passes between its sides, and it wasn't relaxed. Another termination of this face needn't have one. Such a field tilts a slab's levels, and makes its energy depend on its thickness. So its figures are unreliable, and none is given as a value."], "on_the_method": {"known_error": "None applies, since it gives no value."}}, "run_times": {"this_property": ["The learned potential PET-OMat, first guess at the structure, which DFT may not use (7 atoms): 8 s on 4 vCPUs (AMD EPYC).", "The learned potential PET-OMat, screening and relaxations of candidate slabs, 6 runs (at most 128 atoms): from 52 s (1 face) to 3.5 min (12 faces) on 16 vCPUs (AMD EPYC), summing to 8.4 min.", "r²SCAN+rVV10 single point, 41 runs: from 20 s (14 atoms, 40 k-points) to 42 min (56 atoms, 50 k-points, cell with vacuum) on 16 vCPUs, summing to 4.6 h.", "r²SCAN+rVV10 single point, 5 runs (7 atoms): from 16 s (54 k-points) to 32 s (60 k-points) on 4 vCPUs, summing to 2.1 min.", "r²SCAN+rVV10 relaxation in a fixed cell, 5 runs (cell with vacuum): from 10 min (42 atoms, 6 k-points, 8 steps) to 3.8 h (56 atoms, 28 k-points, 17 steps) on 16 vCPUs, summing to 5.9 h.", "r²SCAN+rVV10 single point with band energies (56 atoms, 8 k-points, bands at 22 k-points, cell with vacuum): 16 min on 16 vCPUs (Intel Xeon).", "r²SCAN+rVV10 single point with band energies, 2 runs (7 atoms, bands at 1 k-point): 27 s (45 k-points) and 32 s (4×4×4 k-mesh) on 4 vCPUs (Intel Xeon).", "HSE06 single point with band energies (7 atoms, 4×4×4 k-mesh, bands at 1 k-point): 2.2 min on 16 vCPUs (Intel Xeon).", "HSE06 single point (42 atoms, 6 k-points, cell with vacuum): 80 min on 16 vCPUs (Intel Xeon).", "HSE06 single point (42 atoms, 8 k-points, cell with vacuum): 85 min on 32 vCPUs (AMD EPYC).", "Together these used 242 vCPU-hours.", "These runs were for 12 cuts of its faces together."]}}